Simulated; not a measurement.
{"formula": "KBaPdH3", "space_group": "P6_3/mmc", "property": "band gap", "method": {"name": "HSE06, without phonons or spin–orbit coupling, but for the values that name the coupling", "program": "dft", "known_error": "In our tests on nine compounds of Pd, Pt or Ir without moments, none an oxide, fluoride or chloride, HSE06 missed the measured gap by 0.3 eV on average, either way."}, "notes": ["HSE06's band edges were sought on its k-mesh, at points where the ground state's bands lie at or near their edges, and where its own levels pointed to a narrower gap. So a place that symmetry doesn't fix is usually taken from those bands, and is only rough.", "Coordinates of k are in the reciprocal axes of the conventional cell."], "values": {"band_gap_eV": 2.25, "gap_type": "indirect", "valence_top_at": "K", "conduction_bottom_at": "near k = (0, 0, 0.38)", "least_direct_gap_eV": 2.8, "least_direct_gap_at": "near k = (0.49, 0, 0.44)", "band_gap_with_spin_orbit_eV": 2.24}, "structure": {"cell": {"a": 6.4, "c": 6.262}, "sites": [["K", "2a", 0, 0, 0], ["Ba", "2c", "1/3", "2/3", 0.25], ["Pd", "2d", "1/3", "2/3", 0.75], ["H", "6h", 0.8196, 0.6392, 0.25]], "relaxed_in": "r²SCAN", "starting_structure": "a calculated one from the Alexandria database"}, "ground_state": {"method": "r²SCAN", "program": "dft", "energy_above_hull_meV_per_atom": 50, "band_gap_eV": 1.75, "magnetic_order": "none"}, "notes_on_the_results": {"notes": ["The gap with spin–orbit coupling is HSE06's, less the 0.01 eV that the coupling takes from the gap in r²SCAN on this structure."]}, "run_times": {"this_property": ["HSE06 single point with band energies (12 atoms, 4×4×4 k-mesh, bands at 7 k-points): 40 s on 16 vCPUs (Intel Xeon).", "r²SCAN+SOC single point with band energies (12 atoms, 4×4×4 k-mesh, with a search for the band edges over many further k-points): 4 s on 16 vCPUs (AMD EPYC).", "Together these used 12 vCPU-minutes.", "Of these, the runs added for a study of the band edges with spin–orbit coupling (methods run: r²SCAN+SOC) used 64 vCPU-seconds.", "A calculation may also rest on runs that weren't added for it."]}}